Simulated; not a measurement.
{"formula": "MgS", "space_group": "Fm-3m", "property": "vacancy", "of": {"defect": "S vacancy", "charge": 0}, "method": {"name": "r²SCAN supercell, relaxed in a fixed cell", "program": "dft", "known_error": "In 25 pure metals the vacancy's energy was 0.3 eV from the measured one on average and up to 1.1 eV off, and five vacancies other than O's in compounds with a gap were 0.2 to 1.1 eV too low; no alloy or metallic compound was checked, and of magnetic compounds only two oxides, whose O vacancies were 0.3 and 0.9 eV too high."}, "notes": ["It is in a supercell of 64 atoms that repeats every 10.4 Å.", "In the compound the chemical potential of S is at most its element's, and wherever it is lower, the vacancy costs less by as much.", "Only the neutral defect was calculated, though in a crystal with a gap a charged one may cost less.", "The remaining notes are on the crystal's structure and ground state.", "The gap in r²SCAN is typically 20 to 30% too narrow, by our tests."], "caution": "The crystal's structure or ground state is in some doubt; see the notes after the results.", "structure": {"cell": {"a": 5.204}, "sites": [["Mg", "4a", 0, 0, 0], ["S", "4b", 0.5, 0.5, 0.5]], "relaxed_in": "r²SCAN", "starting_structure": "a measured one from the Crystallography Open Database"}, "values": {"formation_energy_with_its_atom_put_in_its_element_eV": 4.8, "the_same_with_no_atom_moved_eV": 4.87, "element_as": "orthorhombic S₈ (space group Fddd)", "change_of_net_moment_muB": 0.0}, "ground_state": {"method": "r²SCAN", "program": "dft", "energy_above_hull_meV_per_atom": 0, "magnetic_order": "none"}, "notes_on_the_results": {"notes": ["Relaxing moves the nearest atoms: 6 Mg by 0.07 Å inwards on average.", "The crystal's gap in r²SCAN is 3.46 eV, and the vacancy leaves 2.0 electrons in it, about 1.8 eV above the valence band.", "A learned potential (PET-OMat) gave DFT its first guess. It also pushed the atoms around this vacancy to look for other minima, and the lowest that it reached in that way led DFT to the same energy as another starting structure.", "The remaining notes are on the crystal's structure and ground state.", "Learned potentials relaxed some other structures of this formula and put them higher, and DFT didn't calculate them, so one may still be lower."]}, "run_times": {"this_property": ["The learned potential PET-OMat, relaxations of a supercell with a vacancy (63 atoms, 1 defect position): 25 s on 16 vCPUs (AMD EPYC).", "r²SCAN relaxation in a fixed cell, 3 runs (4 k-points): from 18 s (63 atoms, 4 steps) to 43 s (63 atoms, 7 steps) on 16 vCPUs, summing to 91 s.", "r²SCAN single point, 7 runs: from 1 s (2 atoms, 864 k-points) to 89 s (63 atoms, 4 k-points, spin-polarised) on 4 vCPUs (AMD EPYC), summing to 5.0 min.", "r²SCAN single point (63 atoms, 3×3×3 k-mesh): 14 s on 16 vCPUs (Intel Xeon).", "Together these used 55 vCPU-minutes.", "Its runs, timed or not, include those on the perfect crystal, but not any shared ones behind its element's energy."]}}